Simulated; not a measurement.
{"formula": "SrAg2ZnGa", "space_group": "Imm2", "property": "optical response and colour of a metal", "method": {"name": "r²SCAN", "program": "dft", "known_error": "In our tests on 21 metals, its reflectance near 633 nm missed the measured one by 4 percentage points in the median, but by 19 to 28 in copper, TiN and AuAl₂, and in an earlier test by 38 in VN."}, "notes": ["The spectrum is that of independent particles, without local fields or spin–orbit coupling. The free electrons' damping isn't calculated, but taken as 0.1 eV. The transitions between bands are smeared by 0.1 eV, and their lifetimes, which would smooth peaks and dips, are left out.", "A reflectance is a flat surface's at normal incidence, and the colour is that of its mirror reflection in daylight. They and ε are means over polarisations. The film is free-standing and has that mean ε, and the sunlight is AM1.5G. The sphere is far smaller than the wavelength, and a value for a range is a mean over photon energy.", "r²SCAN puts the filled d bands of Ag too high, so any transitions from them begin too low, in a true metal by some tenths of an eV.", "The lowest plasmon is taken as the first energy at which ε₁ rises through zero with an ε₂ under 2, or under 5 if that zero is sharp. The strongest peak of energy loss can lie far higher. Over 8 eV ε₁ often grazes zero, so the plasmon can be many eV wide, and another zero could have counted. Its energy hasn't been tested against measurement."], "values": {"unscreened_plasma_energy_of_free_electrons_eV": 5.45, "least_unscreened_plasma_energy_over_polarisations_eV": 4.36, "polarisation_of_plasmon_and_onset": "along a", "lowest_plasmon_eV": 10.07, "interband_onset_eV": null, "reflectance_percent": {"450 nm": 70, "550 nm": 75, "633 nm": 72, "650 nm": 73}, "permittivity_at_633_nm": {"ε1": -15, "ε2": 16}, "interband_ε2": {"0.5 eV": 42, "0.75 eV": 44, "1 eV": 38, "1.25 eV": 27, "1.5 eV": 31, "2 eV": 15, "3 eV": 4.5, "5 eV": 4.1}, "plasmonic_quality_−ε1/ε2_at_633_nm": 0.92, "colour_CIELAB": {"L*": 89, "a*": -2, "b*": 3, "C*": 4}, "sunlight_absorbed_by_an_opaque_piece_percent": 27, "daylight_through_a_10_nm_film_percent": 30, "width_of_hyperbolic_range_eV": 0.0, "absorption_of_a_small_sphere_in_water_um2_per_um3": {"400 to 700 nm": 23, "700 to 1350 nm": 3.8}, "mean_interband_ε2_from_800_to_2500_nm": 36}, "structure": {"cell": {"a": 4.473, "b": 4.478, "c": 10.904}, "sites": [["Sr", "2a", 0, 0, 0], ["Ag", "2a", 0, 0, 0.387], ["Ag", "2b", 0, 0.5, 0.242], ["Zn", "2a", 0, 0, 0.6243], ["Ga", "2b", 0, 0.5, 0.7481]], "relaxed_in": "r²SCAN", "starting_structure": "a calculated one from the Alexandria database"}, "ground_state": {"method": "r²SCAN", "program": "dft", "energy_above_hull_meV_per_atom": 69, "magnetic_order": "none"}, "notes_on_the_results": {"notes": ["The free electrons' plasma energy is 5.45 eV (6.0 along a, 5.8 along b and 4.4 along c). The plasmon is given for light polarised along a, where the crystal conducts best. With the transitions between bands, the lowest plasmon lies at 10.07 eV, where that polarisation's ε₁ rises through zero and ε₂, with the free electrons' part, is 1.1. By axis, the lowest plasmons are: none under 8 eV along a, none under 8 eV along b and 3.61 eV along c.", "Up to 8 eV, the mean ε₂ of the transitions between bands has a local peak of 5.3 at 4.2 eV. For light polarised along a, the ε₂ of the transitions between bands is already over 1 at 0.3 eV, the lowest energy that is looked at, so no onset is given. A clear window, in which it stays under 1 just above the plasmon, is looked for only where the plasmon lies under 5 eV.", "At 633 nm, depending on the polarisation, it reflects 76% along a, 68% along b and 72% along c, a contrast of 9 points by the unrounded values.", "Between 0.5 and 5 eV, a small sphere of it in water absorbs with its most prominent peak at 3.58 eV, where its cross-section for each volume is 105 μm² per μm³ and ε is −3.1 + 2.8i for the polarisation that absorbs most. The sphere's plasmon needs ε₁ near −3.5 and a small ε₂.", "From 3.61 eV to 4.16 eV, ε₁ is negative for one polarisation and positive for another. But to count as hyperbolic it has to be larger in size than ε₂ in both, and no such range is 0.05 eV wide. Within that stretch it comes nearest at 3.88 eV, where ε is −1.5 + 3.3i along a, −2.4 + 3.3i along b and 2.1 + 5.1i along c."]}, "run_times": {"this_property": ["r²SCAN single point with independent-particle optics (5 atoms, 576 k-points, 75 bands, k·p interpolation between the k-points): 74 s on 4 vCPUs (Intel Xeon)."]}}